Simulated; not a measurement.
{"formula": "BaRhIrCu", "space_group": "R3m", "property": "magnetocrystalline anisotropy and orbital moments", "method": {"name": "r²SCAN with spin–orbit coupling, in the projected form, by second variation, summed by tetrahedra", "program": "dft", "known_error": "On 20 ferromagnetic metals in our tests, given their measured structures and orders, it had the measured easy direction for 16 and the anisotropy constant within a factor of two for 10, but another order can reverse its sign. r²SCAN has no unique form for spins that can tilt. On 60 random magnets with small cells, in the DFT code but with smearing, older PAW data and coarser k-meshes, the spin–orbit part in its multicollinear form, which we trust less, differed from the projected form's by a median of 21%, and had the other sign for 6. In the projected form, second variation came within 10% of self-consistent runs for 56 of the 58 of those that had both."}, "notes": ["These values belong to the calculated collinear order, which may well not be the real one, and another order would have others.", "With so heavy an element, second variation can be a third off a self-consistent result.", "The anisotropy is for 0 K, and includes the dipolar energy. We haven't tested the orbital moments against measurements.", "The remaining notes are on the crystal's structure and ground state.", "The magnetic orders were compared without spin–orbit coupling, which is strong on Rh and Ir, and can change which is lowest.", "r²SCAN can give a metal moments that are too large, or that the real one lacks, and can choose the wrong order."], "caution": "The crystal's structure or ground state is in some doubt; see the notes after the results.", "structure": {"cell": {"a": 4.362, "c": 16.522}, "sites": [["Ba", "3a", 0, 0, 0], ["Rh", "3a", 0, 0, 0.1837], ["Ir", "3a", 0, 0, 0.5089], ["Cu", "3a", 0, 0, 0.8163]], "relaxed_in": "r²SCAN", "starting_structure": "a calculated one from the Alexandria database"}, "values": {"anisotropy_constant_MJ_per_m3": 0.75, "anisotropy_energy_meV_per_magnetic_atom": 0.21, "easy_axis": "c", "direction_is_clear_of_the_k_point_error": true, "spin_magnetisation_T": 0.13, "orbital_moments_μB": {"spins along c": {"Ba": 0.0, "Rh": 0.046, "Ir": 0.079, "Cu": -0.003}, "spins along a": {"Ba": -0.003, "Rh": 0.048, "Ir": 0.204, "Cu": -0.001}}}, "ground_state": {"method": "r²SCAN", "program": "dft", "energy_above_hull_meV_per_atom": 36, "magnetic_order": "ferromagnetic", "kind_of_order_is_decided_in_this_method": false}, "notes_on_the_results": {"notes": ["Spin–orbit coupling is added to the collinear state by second variation. In r²SCAN the spin moments within atomic spheres are Rh 0.52, Ir 0.50 μB. The magnetic atoms are taken to be those of Rh and Ir.", "The easy axis is c. Spins at right angles to it, along a, cost 0.212 meV per magnetic atom more, so K = 0.75 MJ/m³, to within about 0.28 from the k-points and how they are summed.", "In meV per magnetic atom, the energy along a less that along c is made of +0.139 from spin–orbit coupling in second variation with smearing, +0.075 from removing the smearing and −0.003 from the dipolar fields between the atoms (without a sample's shape). Half the change in each element's spin–orbit energy is Ba +0.005, Rh +0.155, Ir +0.006, Cu −0.016. That splits what two elements cause together equally between them, and would add up to the first part if second order were exact. The shares leave out what removing the smearing adds, so they are at best a rough guide to which element causes the anisotropy.", "Orbital moments are means over a site's atoms, projected on orthogonalised (Löwdin) atomic orbitals, in second variation, and positive where parallel to the atom's spin.", "The anisotropy field 2|K|/M would be 15.0 T and the hardness 7.71, but no field, magnetic hardness or energy product is given as a value where μ₀M is under 0.2 T.", "The dipolar part is summed over the spin density of the run without spin–orbit coupling. It leaves out each atom's field on itself, taking an atom to be all the points that lie nearest to it. With touching spheres as the atoms, it would be −0.002 meV per magnetic atom, in place of −0.003.", "In its projected form, r²SCAN sees the spin density only along the direction that is being tested, so a tilt of the spins away from that direction has no exchange field.", "The finest k-mesh has 13,500 points. The directions' energies are summed on it by tetrahedra, which have no smearing but converge more slowly with the k-mesh. The density, the spin and orbital moments and the elements' shares have a Gaussian smearing of 0.1 eV. The PAW data and the cutoff, of 627 eV, are the defaults of the DFT code.", "The remaining notes are on the crystal's structure and ground state.", "The magnetic order is undecided, since the lowest states are too close to rank with confidence."]}, "run_times": {"this_property": ["r²SCAN single point (4 atoms, 500 k-points, spin-polarised): 24 s on 4 vCPUs (Intel Xeon).", "NumPy and SciPy, dipolar sum over the spin density: 2 s on 4 vCPUs (Intel Xeon).", "r²SCAN single point with force-theorem magnetic anisotropy, continued from the converged state, 2 runs (4 atoms, 500 k-points, spin-polarised): 2.3 min (4,000-point k-mesh for the non-self-consistent bands) and 5.4 min (13,500-point k-mesh for the non-self-consistent bands) on 4 vCPUs (Intel Xeon).", "Together these used 33 vCPU-minutes."]}}